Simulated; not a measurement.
{"formula": "CaMgZn2Al", "space_group": "I-4m2", "property": "plasma frequency and Fermi velocity", "method": {"name": "r²SCAN", "program": "The DFT code and BoltzTraP2 26.3.1", "known_error": "In our tests on 28 metals, its plasma frequencies missed the measured ones by 13% in the median and were mostly too high, most of all in the magnets Fe and FeSn, at 1.7 and 2.6 times the measured."}, "notes": ["BoltzTraP2 interpolated the bands from 444 irreducible k-points. The sums over the Fermi surface are at 300 K, without spin–orbit coupling. The plasma frequency is Drude's, unscreened. All electrons are taken to have one mean free path λ, which isn't calculated. Correlations that make electrons heavier are left out."], "values": {"plasma_frequency_eV": 6.24, "rms_fermi_velocity_1e5_m_per_s": 8.17, "resistivity_times_mean_free_path_1e-16_ohm_m2": 10.8, "lowest_plasma_frequency_eV": 6.12, "highest_plasma_frequency_eV": 6.47, "resistivity_times_mean_free_path_along_best_axis_1e-16_ohm_m2": 10.6, "resistivity_times_mean_free_path_along_worst_axis_1e-16_ohm_m2": 11.0}, "structure": {"cell": {"a": 4.254, "c": 11.371}, "sites": [["Ca", "2a", 0, 0, 0], ["Mg", "2c", 0, 0.5, 0.25], ["Zn", "4e", 0, 0, 0.3919], ["Al", "2d", 0, 0.5, 0.75]], "relaxed_in": "r²SCAN", "starting_structure": "a calculated one from the Alexandria database"}, "ground_state": {"method": "r²SCAN", "program": "dft", "energy_above_hull_meV_per_atom": 23, "magnetic_order": "none"}, "notes_on_the_results": {"notes": ["The plasma frequency is 6.12 eV in the ab plane and 6.47 along c, with a root mean square of 6.24. On their own k-mesh, these sums have 0.46 states per eV and atom at the Fermi level.", "The resistivity times λ is 10.6 × 10⁻¹⁶ Ω m² in the ab plane and 11.0 along c, with a harmonic mean of 10.8."]}, "run_times": {"this_property": ["r²SCAN single point with band energies, 4 runs (5 atoms, 512 k-points): from 15 s (bands at 87 k-points) to 25 s (bands at 320 k-points) on 4 vCPUs (AMD EPYC), summing to 82 s.", "r²SCAN single point with band energies (5 atoms, 512 k-points, bands at 444 k-points): 37 s on 16 vCPUs (Intel Xeon).", "BoltzTraP2, band interpolation and Boltzmann transport, 3 runs (5 atoms, 5 bands): from 9 s (444 irreducible k-points) to 11 s (187 irreducible k-points) on 4 vCPUs (AMD EPYC), summing to 31 s.", "Together these used 17 vCPU-minutes."]}}